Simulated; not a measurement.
{"formula": "TiVWMo3", "space_group": "P2_1/m", "property": "optical response and colour of a metal", "method": {"name": "r²SCAN", "program": "dft", "known_error": "In our tests on 21 metals, its reflectance near 633 nm missed the measured one by 4 percentage points in the median, but by 19 to 28 in copper, TiN and AuAl₂, and in an earlier test by 38 in VN."}, "notes": ["The spectrum is that of independent particles, without local fields or spin–orbit coupling. The free electrons' damping isn't calculated, but taken as 0.1 eV. The transitions between bands are smeared by 0.1 eV, and their lifetimes, which would smooth peaks and dips, are left out.", "A reflectance is a flat surface's at normal incidence, and the colour is that of its mirror reflection in daylight. They and ε are means over polarisations. The film is free-standing and has that mean ε, and the sunlight is AM1.5G. The sphere is far smaller than the wavelength, and a value for a range is a mean over photon energy.", "The lowest plasmon is taken as the first energy at which ε₁ rises through zero with an ε₂ under 2, or under 5 if that zero is sharp. The strongest peak of energy loss can lie far higher. Over 8 eV ε₁ often grazes zero, so the plasmon can be many eV wide, and another zero could have counted. Its energy hasn't been tested against measurement."], "structure": {"cell": {"a": 6.961, "b": 3.127, "c": 8.878, "beta": 108.6}, "sites": [["Ti", "2e", 0.1661, 0.25, 0.2883], ["V", "2e", 0.4984, 0.25, 0.1258], ["W", "2e", 0.4946, 0.25, 0.6231], ["Mo", "2e", 0.1772, 0.25, 0.7973], ["Mo", "2e", 0.8293, 0.25, 0.962], ["Mo", "2e", 0.8344, 0.25, 0.4546]], "relaxed_in": "r²SCAN", "starting_structure": "a calculated one from the Alexandria database"}, "values": {"unscreened_plasma_energy_of_free_electrons_eV": 5.48, "least_unscreened_plasma_energy_over_polarisations_eV": 4.73, "polarisation_of_plasmon_and_onset": "in the direction in which the crystal conducts best", "lowest_plasmon_eV": 11.3, "interband_onset_eV": null, "reflectance_percent": {"450 nm": 57, "550 nm": 58, "633 nm": 60, "650 nm": 61}, "permittivity_at_633_nm": {"ε1": -2.1, "ε2": 28}, "interband_ε2": {"0.5 eV": 109, "0.75 eV": 67, "1 eV": 50, "1.25 eV": 40, "1.5 eV": 34, "2 eV": 27, "3 eV": 21, "5 eV": 18}, "plasmonic_quality_−ε1/ε2_at_633_nm": 0.08, "colour_CIELAB": {"L*": 81, "a*": 0, "b*": 2, "C*": 2}, "sunlight_absorbed_by_an_opaque_piece_percent": 34, "daylight_through_a_10_nm_film_percent": 16, "width_of_hyperbolic_range_eV": 0.0, "absorption_of_a_small_sphere_in_water_um2_per_um3": {"400 to 700 nm": 10, "700 to 1350 nm": 3.7}, "mean_interband_ε2_from_800_to_2500_nm": 55}, "ground_state": {"method": "r²SCAN", "program": "dft", "energy_above_hull_meV_per_atom": 32, "magnetic_order": "none"}, "notes_on_the_results": {"notes": ["The free electrons' plasma energy is 5.48 eV (6.1 along b, 5.5 at 3° from a and 4.7 nearly perpendicular to the ab plane). The plasmon is given for light polarised in the direction in which the crystal conducts best. That polarisation's ε₁ first rises through zero at 3.19 eV, but with an ε₂ of 20 that is too damped to count as a plasmon. The lowest zero that is sharp, or has little loss, is the plasmon at 11.30 eV.", "For light polarised in the direction in which the crystal conducts best, the ε₂ of the transitions between bands is already over 1 at 0.3 eV, the lowest energy that is looked at, so no onset is given. A clear window, in which it stays under 1 just above the plasmon, is looked for only where the plasmon lies under 5 eV.", "At 633 nm, depending on the polarisation, the reflectance runs from 59 to 61%, a contrast of 2 points.", "The absorption of a small sphere of it in water has no strong, clear peak between 0.5 and 5 eV, but rises to 26 μm² per μm³ by 5 eV. The sphere's plasmon needs ε₁ near −3.5 and a small ε₂.", "From 2.90 eV to 3.44 eV, ε₁ is negative for one polarisation and positive for another, and that is the widest of several such stretches. But to count as hyperbolic it has to be larger in size than ε₂ in both, and no such range is 0.05 eV wide. Within that stretch it comes nearest at 3.04 eV, where ε is −1.0 + 21i along b and 1.0 + 20i along c."]}, "run_times": {"this_property": ["r²SCAN single point with independent-particle optics (12 atoms, 320 k-points, 160-point k-mesh for the optics, 200 bands, k·p interpolation between the k-points): 62 s on 16 vCPUs (AMD EPYC)."]}}